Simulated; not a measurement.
{"formula": "NaPuWMoO8", "space_group": "I-4", "property": "magnetic ground state among collinear orders", "method": {"name": "r²SCAN+U (U = 1 eV on Pu, 3 eV on W and 2.7 eV on Mo)", "program": "dft", "known_error": "Our tests don't give its error for the magnetic order of a compound of Np or Pu, and it can choose the wrong order, or give one to a crystal that really has none."}, "notes": ["The moments are spins alone, and a site's is that within a sphere whose radius is about 0.4 of its atom's shortest bond.", "The values with spin–orbit coupling rest on a further run, with no atom moved and the spins started along c. All the others leave it out. A small change in an actinide's spin doesn't show that the coupling matters little.", "The moments on plutonium are the spins alone, without the orbital moment, which opposes the spin and is usually as large or larger. The real moments on plutonium, and their order, may be quite different, or they may vanish. With five 5f electrons plutonium's real moment is about 1 μB at most, and with six it is zero, so a larger spin here doesn't mean a larger real moment.", "With spin–orbit coupling a gap in r²SCAN+U is usually too narrow, so it needn't be nearer the real one than the gap without."], "caution": "Some of these results are doubtful; see the notes after them.", "structure": {"cell": {"a": 5.295, "c": 11.395}, "sites": [["Na", "2a", 0, 0, 0], ["Pu", "2c", 0, 0.5, 0.25], ["W", "2d", 0, 0.5, 0.75], ["Mo", "2b", 0, 0, 0.5], ["O", "8g", 0.1471, 0.2351, 0.4119], ["O", "8g", 0.1555, 0.7401, 0.8339]], "relaxed_in": "r²SCAN+U (U = 1 eV on Pu, 3 eV on W and 2.7 eV on Mo)", "starting_structure": "a calculated one from the Open Quantum Materials Database"}, "values": {"magnetic_order": "ferromagnetic", "kind_of_order_is_decided_in_this_method": false, "net_moment_μB_per_formula_unit": 5.0, "magnetisation_T": 0.36, "site_moments_μB": {"Pu": 4.47}, "with_spin_orbit": {"sizes_of_spin_moments_μB": {"Pu": 4.29}, "net_spin_moment_μB_per_formula_unit": 4.84}, "without_it_on_the_same_k_points": {"sizes_of_spin_moments_μB": {"Pu": 4.47}, "net_spin_moment_μB_per_formula_unit": 5.0}, "list_of_orders": [{"order": "parallel spins", "energy_meV_per_magnetic_atom": 0}, {"order": "spins opposed in half of the Pu–Pu pairs at 5.30 Å and half at 6.82 Å", "energy_meV_per_magnetic_atom": 0.3}, {"order": "spins opposed in none of the Pu–Pu pairs at 5.30 Å and all at 6.82 Å", "energy_meV_per_magnetic_atom": 0.5}, {"order": "spins opposed in all of the Pu–Pu pairs at 5.30 Å and half at 6.82 Å", "energy_meV_per_magnetic_atom": 0.8}]}, "ground_state": {"method": "r²SCAN+U", "program": "dft", "energy_above_hull_meV_per_atom": 2}, "notes_on_the_results": {"notes": ["By their coarse meshes of k-points, the list's energies can be several meV off.", "The lowest orders that were compared lie within 1 meV per magnetic atom of each other, so in this method the crystal would order only below about 10 K, if at all, unless other pairs of spins couple more strongly.", "The magnetic order is undecided, since the lowest states are too close to rank with confidence. One of them has opposed spins and no net moment, and the values are for another.", "This is the lowest state found from six collinear starts. The list's distances and energies, per Pu, are from rougher runs with fewer k-points, on the structure relaxed from parallel spins. With the full k-points, and relaxed only where that promised a gain, the best other state lies 0.3 meV per Pu higher. The gap depends on the order: in r²SCAN+U and on the same k-points, another state, with opposed spins and no net moment, has a gap that is 0.09 eV wider.", "An order of the f orbitals strains the crystal by up to 0.3% and shifts atoms by up to 0.03 Å, which is averaged out in the structure that is given. Before that averaging, Pu has 8 O (2 at 2.42, 4 at 2.47 and 2 at 2.48 Å).", "The electrons with a U may settle in several states, and this is the lowest that a search found in this cell. The orbitals with a U have less symmetry than the starting structure, and the atoms were free to follow. A run that starts from free atoms' orbitals, with high parallel spins, ends instead in a metal. That lies 34 meV per atom above the lowest state that a search of the orbitals finds, with both on a starting guess that a learned potential had relaxed and DFT hadn't."]}}